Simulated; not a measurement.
{"formula": "VI2", "space_group": "P-3m1", "property": "infrared spectrum", "method": {"name": "r²SCAN+U+rVV10 (U = 1 eV on V), from the harmonic vibrations at Γ and the Born charges, with those charges from Berry phases, and with the electronic permittivity in HSE06", "program": "dft", "known_error": "In our tests of r²SCAN on 200 measured infrared and Raman lines of 41 crystals, half of the frequencies were within 1.6% and nine in ten within 7%, soft ones worst, but no intensity was compared with a measurement; none of those tests was on a magnet."}, "notes": ["In our tests HSE06's electronic permittivity was 5% below the measured one in MnO, and 7 to 25% below PBEsol+U's in four oxides.", "By symmetry, the optical modes are A1g + Eg, seen in Raman spectra alone; and A2u + Eu, seen in infrared spectra alone.", "Only a few kinds of bond are examined in naming a mode's motion, so it may also stretch others.", "The magnetic order has less symmetry than the atoms, and the modes are averaged over its domains, so any splitting that it causes is left out.", "The lines are at their harmonic, transverse frequencies. Stability away from Γ wasn't calculated. Intensities are areas, averaged over directions and for a mole of the formula as it's written. A relative one has the largest as 100, and is null where symmetry forbids the line. Brackets give the direction of the field that is absorbed. Only the main shares of the kinetic energy are given.", "The values leave out spin–orbit coupling.", "The remaining notes are on the crystal's structure and ground state.", "In our tests on five chlorides and bromides, the gap in r²SCAN with a U was up to 1.5 eV too narrow.", "r²SCAN+U+rVV10 can choose the wrong magnetic order, or give one to a crystal that really has none."], "caution": "The crystal's structure or ground state is in some doubt; see the notes after the results.", "structure": {"cell": {"a": 4.085, "c": 6.762}, "sites": [["V", "1a", 0, 0, 0], ["I", "2d", "1/3", "2/3", 0.2397]], "relaxed_in": "r²SCAN+U+rVV10 (U = 1 eV on V)", "starting_structure": "a calculated one from the Materials Project"}, "values": {"infrared_active_lines": 2, "strongest_line_cm-1": 192, "its_intensity_km_per_mol": 157, "total_intensity_km_per_mol": 177, "highest_polar_longitudinal_frequency_cm-1": 222, "lines": [{"frequency_cm-1": 89, "symmetry": "Eg", "relative_intensity": null, "raman_active": true, "kinetic_energy": "I 100%"}, {"frequency_cm-1": 117, "symmetry": "A1g", "relative_intensity": null, "raman_active": true, "kinetic_energy": "I 100%"}, {"frequency_cm-1": 192, "symmetry": "Eu (⊥ c)", "relative_intensity": 100, "raman_active": false, "kinetic_energy": "V 83%, I 17%", "motion": "stretches V–I"}, {"frequency_cm-1": 216, "symmetry": "A2u (∥ c)", "relative_intensity": 12, "raman_active": false, "kinetic_energy": "V 83%, I 17%", "motion": "stretches V–I"}]}, "ground_state": {"method": "r²SCAN+U+rVV10", "program": "dft", "energy_above_hull_meV_per_atom": 0, "magnetic_order": "antiferromagnetic", "kind_of_order_is_decided_in_this_method": false}, "notes_on_the_results": {"notes": ["The Born charges, as means over directions and each element's atoms, are 1.54 for V and −0.77 for I. A line's dipole needn't follow from the mean Born charges, since their principal values run from 0.92 to 1.85 for V.", "The remaining notes are on the crystal's structure and ground state.", "In its magnetic order, a distortion strains the crystal by up to 0.5% and shifts atoms by up to 0.02 Å, which is averaged out in the structure that is given."]}, "run_times": {"this_property": ["r²SCAN+U+rVV10 finite-difference Γ-point phonons with their ground state (12 atoms, 40 k-points, spin-polarised): 2.5 min on 16 vCPUs (AMD EPYC).", "r²SCAN+U+rVV10 single point with Berry-phase polarisation, 13 runs (12 atoms, 63 k-points, spin-polarised): 10 to 28 s each on 16 vCPUs (AMD EPYC), summing to 4.6 min.", "HSE06 single point (12 atoms, 12 k-points, spin-polarised): 30 s on 16 vCPUs (AMD EPYC).", "HSE06 DFPT permittivity and Born charges with their ground state (12 atoms, 12 k-points, further k-points of its own for the field's response, spin-polarised): 7.8 min on 32 vCPUs (AMD EPYC).", "Together these used 6.2 vCPU-hours."]}}